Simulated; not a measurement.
{"formula": "Pd3Si", "space_group": "Pnma", "property": "Seebeck coefficient against doping and temperature", "of": {"carriers": "electrons"}, "method": {"name": "Boltzmann equation at a constant relaxation time, on r²SCAN's bands with spin–orbit coupling", "program": "The DFT code and BoltzTraP2 26.3.1", "known_error": "In our tests on six undoped semimetals at 300 K, it had the wrong sign in four, and missed the measured coefficients by 9 to 177 μV/K. In later tests with the DFT code on ScAs and WSi₂, whose bands overlap by over 1 eV, it had the right signs, and missed their small coefficients by up to 7 μV/K. Our only test on a doped crystal whose bands overlap by over 0.1 eV in r²SCAN was Cu₃SbSe₄, which is really a semiconductor, and there it missed measured coefficients by up to 340 μV/K."}, "notes": ["Each mass is that of one parabolic band with as many electrons and the same conductivity or Seebeck coefficient. Those are of the electrons alone, and count the undoped crystal's own among them.", "The values without an axis are for grains of all orientations side by side.", "While one sign of carrier conducts, the coefficient depends on how the relaxation time changes with energy, and not on its length. The second set of values has scattering in proportion to the density of states, which in doped crystals missed measurements by more, nearly always falling short, and sometimes had the wrong sign. Among undoped semimetals it had the measured sign in CoSi, NbP, NbAs, TaAs and ScAs, but on r²SCAN's bands not in Fe₂VAl.", "Doping only moves the Fermi level in the static crystal's bands, which is crude at 10²¹ per cm³. Phonon drag and polarons are left out, and whether the crystal can be so doped or so heated isn't calculated."], "caution": "Some of these results are doubtful; see the notes after them.", "values": {"net_doping_per_cm3": [1e+18, 1e+19, 1e+20, 1e+21], "seebeck_coefficient_microvolt_per_K": {"300 K": [-7, -7, -7, -3], "600 K": [-1, -1, -2, -6], "900 K": [4, 3, 2, -6]}, "seebeck_coefficient_with_scattering_by_density_of_states_microvolt_per_K": {"300 K": [-1, -1, -1, 4], "600 K": [2, 2, 2, 7], "900 K": [1, 1, 1, 3]}, "seebeck_coefficient_by_axis_microvolt_per_K": {"a": {"300 K": [-2, -2, -2, -1], "600 K": [0, 0, -1, -5], "900 K": [-1, -1, -2, -9]}, "b": {"300 K": [-8, -8, -8, 0], "600 K": [1, 1, 0, -1], "900 K": [8, 8, 7, 0]}, "c": {"300 K": [-10, -10, -11, -9], "600 K": [-5, -5, -6, -13], "900 K": [1, 1, 0, -11]}}, "conductivity_over_relaxation_time_1e18_per_ohm_m_s": {"300 K": [140, 140, 140, 150], "600 K": [150, 150, 150, 150], "900 K": [150, 150, 150, 150]}, "conductivity_over_relaxation_time_by_axis_1e18_per_ohm_m_s": {"a": {"300 K": [120, 120, 120, 120], "600 K": [120, 120, 120, 120], "900 K": [130, 130, 130, 130]}, "b": {"300 K": [180, 180, 180, 190], "600 K": [180, 180, 180, 190], "900 K": [190, 190, 190, 190]}, "c": {"300 K": [130, 130, 130, 140], "600 K": [130, 130, 130, 140], "900 K": [140, 140, 140, 140]}}, "undoped_seebeck_coefficient_microvolt_per_K": {"300 K": -7, "600 K": -1, "900 K": 4}, "undoped_seebeck_coefficient_with_scattering_by_density_of_states_microvolt_per_K": {"300 K": -1, "600 K": 2, "900 K": 1}, "undoped_seebeck_coefficient_by_axis_microvolt_per_K": {"a": {"300 K": -2, "600 K": 0, "900 K": -1}, "b": {"300 K": -8, "600 K": 1, "900 K": 8}, "c": {"300 K": -10, "600 K": -5, "900 K": 1}}, "undoped_conductivity_over_relaxation_time_1e18_per_ohm_m_s": {"300 K": 140, "600 K": 150, "900 K": 150}, "undoped_conductivity_over_relaxation_time_by_axis_1e18_per_ohm_m_s": {"a": {"300 K": 120, "600 K": 120, "900 K": 130}, "b": {"300 K": 180, "600 K": 180, "900 K": 190}, "c": {"300 K": 130, "600 K": 130, "900 K": 140}}, "undoped_carriers_of_each_sign_per_cm3": {"300 K": 9.6e+20, "600 K": 1.1e+21, "900 K": 1.3e+21}, "fermi_level_above_the_conduction_band_bottom_eV": {"300 K": [0.39, 0.39, 0.4, 0.46], "600 K": [0.39, 0.39, 0.4, 0.46], "900 K": [0.39, 0.39, 0.4, 0.45]}, "conductivity_mass_in_electron_masses": {"300 K": [0.41, 0.41, 0.42, 0.49], "600 K": [0.46, 0.46, 0.47, 0.54], "900 K": [0.53, 0.53, 0.54, 0.6]}, "seebeck_mass_in_electron_masses": {"300 K": [1.5, 1.5, 1.5, 1.2], "600 K": [1.4, 1.4, 1.4, 1.3], "900 K": [1.4, 1.4, 1.4, 1.4]}, "highest_power_factor_over_relaxation_time_1e10_W_per_m_K2_s": {"300 K": 0.72, "600 K": 0.54, "900 K": 0.6}, "doping_at_that_power_factor_per_cm3": {"300 K": 1e+20, "600 K": 1e+21, "900 K": 1e+21}, "seebeck_coefficient_at_that_power_factor_microvolt_per_K": {"300 K": -7, "600 K": -6, "900 K": -6}, "overlap_of_these_bands_eV": 0.74}, "structure": {"cell": {"a": 5.829, "b": 7.549, "c": 5.276}, "sites": [["Pd", "4c", 0.0055, 0.25, 0.0973], ["Pd", "8d", 0.1777, 0.0525, 0.6759], ["Si", "4c", 0.393, 0.25, 0.9692]], "relaxed_in": "r²SCAN", "starting_structure": "a calculated one from the Materials Project"}, "ground_state": {"method": "r²SCAN", "program": "dft", "energy_above_hull_meV_per_atom": 0, "magnetic_order": "none"}, "notes_on_the_results": {"notes": ["The undoped crystal's own electrons and holes change the coefficient by 10 μV/K or more up to 10²¹ per cm³ at 300 K, up to 10²¹ at 600 K and up to 10²¹ at 900 K, and the second set's often at heavier doping and lower temperature too. Those values, of which some even have their sign reversed, hang on the overlap, and on giving electrons and holes the same relaxation time.", "The bands have an overlap of 0.74 eV, against an overlap of 0.71 eV without spin–orbit coupling. A narrow gap or an overlap can change much with the method, and these results with it.", "Within 0.3 eV of their bottom, the conduction bands have minima at a point near k = (0, 0, 0.15) (2 valleys) and at a point near k = (0.15, 0.25, 0.32) (8 valleys, 0.28 eV higher). Here k is in the reciprocal axes of the conventional cell. Valleys with a barrier of under 15 meV between them count as one.", "BoltzTraP2 interpolated the bands from 768 k-points that symmetry leaves distinct, and misses further points in and around the overlap by about 8 meV.", "If the real crystal has a gap, even HSE06 may leave it too narrow or closed, since the structure was relaxed without one, which can move the bonds that set it.", "The undoped values hang on the overlap, and the coefficient above all on the assumption that electrons and holes have the same relaxation time. At 600 K the two sets disagree even in its sign, so the bands alone don't settle it.", "The highest power factor is sought among the dopings of 10¹⁷ to 10²¹ per cm³ that give the coefficient the carriers' own sign, and leave the Fermi level within 0.5 eV of the overlap. At 600 and 900 K it is still rising at one of those limits. At 300, 600 and 900 K its coefficient is under 100 μV/K in size, so the carriers' own conduction of heat would leave a poor thermoelectric.", "The remaining notes are on the crystal's structure and ground state.", "Learned potentials relaxed some other structures of this formula and put them higher, and DFT didn't calculate them, so one may still be lower."]}, "run_times": {"this_property": ["r²SCAN+SOC single point with band energies, 7 runs (16 atoms, 240 k-points): from 47 s (bands at 42 k-points) to 87 s (bands at 127 k-points) on 16 vCPUs (AMD EPYC), summing to 8.4 min.", "BoltzTraP2, band interpolation and Boltzmann transport (16 atoms, 18 bands, 768 irreducible k-points): 23 s on 4 vCPUs (AMD EPYC).", "BoltzTraP2, band interpolation and search for valleys (16 atoms, 18 bands, 768 irreducible k-points): 17 s on 4 vCPUs (AMD EPYC).", "Together these used 2.3 vCPU-hours."]}}